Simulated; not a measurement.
{"formula": "TbGa3", "space_group": "Pm-3m", "property": "Bader charges", "method": {"name": "r²SCAN, with Bader's analysis of the density", "program": "our DFT code", "known_error": "In our tests on ten compounds of lanthanides with 4f in the core, our DFT code's charge on the lanthanide was 0.03 to 0.08 e higher than VASP's, and no other element's differed by more."}, "notes": ["A Bader charge is not an oxidation state: in a salt it's usually smaller, and in an alloy it also counts how the atoms share the space.", "Our own script averages the atoms' charges, and gives any maximum of the density on a bond between two like atoms of a non-metal or metalloid to those atoms.", "Electrons between the atoms, as in an electride, count as an atom's unless the density has a maximum there.", "The remaining notes are on the crystal's structure and ground state.", "A real form can lie above another if it is made at high pressure or temperature. DFT can also misrank two forms, as r²SCAN puts rutile above anatase, and hcp Co above bcc.", "Tb is calculated as trivalent, with its 4f electrons held in the core, so their moment and levels are left out. Its PAW file is pslibrary's, regenerated with an added f projector that was set by agreement with VASP."], "caution": "The crystal's structure or ground state is in some doubt; see the notes after the results.", "structure": {"cell": {"a": 4.246}, "sites": [["Tb", "1a", 0, 0, 0], ["Ga", "3c", 0, 0.5, 0.5]], "relaxed_in": "r²SCAN", "starting_structure": "a calculated one from the Materials Project"}, "values": {"mean_charges_e": {"Tb": 1.32, "Ga": -0.44}, "mean_basin_volumes_Å3": {"Tb": 16.7, "Ga": 19.9}}, "ground_state": {"method": "r²SCAN", "program": "our DFT code", "energy_above_hull_meV_per_atom": 44, "magnetic_order_without_4f_moments": "none"}, "notes_on_the_results": {"notes": ["The remaining notes are on the crystal's structure and ground state.", "The crystal lies 44 meV per atom above another structure of this formula, one from the Materials Project in space group P6_3/mmc."]}, "run_times": {"this_property": ["Our DFT code, r²SCAN single point with Bader charges (4 atoms, 2,916 k-points): 8 s on 4 vCPUs (AMD EPYC)."]}}